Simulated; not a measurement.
{"material": "amorphous SiO₂/largely crystalline HfO₂ with an oxide layer of 75% Pb and 25% Sm", "family": "dipole layers between amorphous silica and largely crystalline hafnia", "design": {"dopant": "Pb", "codopant": "Sm", "share": 25}, "added_cations_1e14_per_cm2": {"Pb": 5.44, "Sm": 1.81}, "method": "Learned potentials made this structure. NEP89 quenched the two films, and PET-MAD relaxed them, and then, with every mass set to 25 u, melted the middle of the stack at 5000 K, held it at 3200 K for 4.5 ps, cooled it to 1400 K in 9 ps and then to 100 K, and relaxed it. r²SCAN in our DFT code at 500 eV (PAW, Γ point, dipole correction) then relaxed it for up to 12 steps, towards 0.12 eV/Å. Atoms tagged 0 stayed where the potentials put them, and those tagged 2 moved as one body. The undoped stacks' and crystalline oxides' values were calculated beforehand in our DFT code, with the same PAW files. A threshold shift is the vacuum step of a blank, which is the same stack with a layer of HfO₂, less this stack's. The learned potential is poor for open 4f shells, so it melted Y in place of Sm, and only the DFT relaxation tells the two apart. There Sm is trivalent, with its 4f electrons held in the core, so their levels are left out of the gap.", "check_against_measurements": "This method missed its check: for six elements, differences between mean shifts were 0.32 V off, where 0.25 was allowed and predicting no change gives 0.44. That supports a large change's direction, and not its size. The other quantities are unchecked. No measured shift was compared for Pb. No measured shift was compared for Sm.", "limits": "There is no silicon channel, gate metal or fixed charge, and the layer was put at the interface by hand. The potentials have no explicit long-range electrostatics. PET-MAD's energies favour large dipoles more than r²SCAN's do, so it probably exaggerates differences between layers. The slab's free faces can set its gap. The melt's height is fixed by an assumed volume for each oxide, which the added thickness mostly repeats.", "note": "This is one small glass. Its step scatters from glass to glass by 0.6 to 1.2 V, depending on the layer, so only the mean of many is a prediction. A state's shares are as our DFT code divides it among the atoms, and another division would give other shares.", "caution": "Some of these results are doubtful; see the notes after them.", "zero_of_the_shifts": "The blank only adds HfO₂ to HfO₂, which should shift nothing, yet its vacuum step lies 0.26 ± 0.05 V from that of the stack with no layer, for an unknown cause. So the zero of these shifts is unsure by about that much, and those from the blank were mostly more negative than the measured ones.", "threshold_shift_of_all_cells_V": {"mean": -0.701, "standard_error": 0.072, "cells": 126, "mean_from_the_stack_with_no_layer": -0.436}, "r2SCAN": {"vacuum_step_hafnia_less_silica_eV": -1.115, "slab_gap_eV": 3.485, "highest_filled_state_shares": {"Si": 0.01, "O": 0.84, "Hf": 0.02, "Pb": 0.13, "Sm": 0.01}, "lowest_empty_state_shares": {"Si": 0.02, "O": 0.37, "Hf": 0.01, "Pb": 0.6, "Sm": 0.0}, "threshold_shift_V": -0.49, "largest_force_left_eV_per_angstrom": 0.443, "dopants": {"Pb": {"effective_coordination_number": 3.32, "oxygen_bond_angstrom": 2.353, "share_of_its_oxygens_on_Si": 0.41, "share_of_its_oxygens_on_Hf": 0.65}, "Sm": {"effective_coordination_number": 5.43, "oxygen_bond_angstrom": 2.31, "share_of_its_oxygens_on_Si": 0.5, "share_of_its_oxygens_on_Hf": 0.5}}, "Si_O_Si_bridges": 43, "oxygens_on_one_Si": 10, "O_O_bonds": 0}, "structure_from_the_learned_potentials": {"cell_angstrom": [10.5, 10.5, 30.0], "elements": "Si Si O O Si O O Si O Si Si Si O O O O Si Si O O O O Si O O O O O Si O Si O O O O O Si O Si O Si O O O O O O O O O Si O Si Si Si Si O Si O O O O O Si Si O O O O O O Si O Hf O Hf O O O O O O O O O Hf O Hf Hf O O O O O O Hf Hf O Hf Hf O O O O O O Hf Hf O Hf Hf Hf O O Hf O Hf O O Hf O Hf O O Hf Hf O Hf O O O O O O Hf O O O O Hf O Hf O O Pb O Pb Pb O O O O O Sm O Pb O Pb Sm O Pb", "tags": "01100001000110100010110101011010010101101011100000010111000111101101010122212111112121121221121211112112222111212221222222221211222111221122111111111111111111111", "positions_angstrom": [[4.136, 7.156, 6.562], [7.87, 0.009, 12.404], [7.581, 3.217, 11.492], [8.192, 3.64, 8.88], [0.783, 10.255, 6.214], [3.46, 0.611, 9.246], [5.888, 6.121, 8.78], [2.807, 6.35, 11.002], [10.328, 5.417, 8.159], [1.398, 2.364, 6.707], [1.23, 7.497, 6.133], [7.487, 4.96, 14.827], [8.89, 9.66, 11.482], [1.045, 3.868, 6.283], [2.661, 2.653, 10.475], [9.166, 0.664, 9.079], [3.33, 0.616, 7.638], [4.938, 7.411, 9.177], [5.897, 5.298, 14.759], [4.761, 0.127, 7.099], [5.711, 2.356, 13.276], [6.909, 6.963, 11.717], [5.347, 4.935, 7.758], [2.846, 0.246, 11.891], [4.253, 4.158, 8.668], [8.287, 5.815, 15.898], [7.31, 9.97, 7.315], [1.5, 6.378, 10.026], [9.935, 8.444, 11.298], [4.71, 5.647, 6.443], [8.636, 3.752, 10.403], [0.608, 2.029, 8.088], [0.932, 1.259, 5.578], [0.971, 0.702, 10.274], [3.703, 7.352, 8.121], [3.579, 4.913, 11.046], [5.804, 9.42, 7.383], [5.21, 2.785, 10.674], [8.29, 6.222, 12.033], [8.168, 1.87, 6.933], [10.41, 1.596, 9.48], [9.794, 10.191, 6.81], [8.618, 1.139, 13.315], [6.793, 0.758, 11.408], [2.469, 6.49, 12.585], [0.265, 6.257, 5.69], [1.03, 7.616, 7.762], [5.348, 8.243, 6.315], [2.071, 10.156, 7.232], [5.714, 8.797, 8.887], [7.937, 3.423, 7.307], [9.984, 2.824, 10.456], [8.584, 0.428, 7.557], [2.535, 1.033, 10.504], [3.938, 3.619, 10.166], [2.216, 7.231, 14.047], [6.418, 3.913, 7.13], [10.377, 4.962, 6.596], [2.784, 7.264, 5.705], [4.077, 7.363, 10.591], [0.944, 8.893, 11.693], [9.49, 7.277, 12.307], [0.88, 0.086, 13.776], [0.256, 6.779, 8.927], [6.276, 2.263, 11.773], [8.904, 5.278, 10.827], [2.973, 2.084, 7.009], [9.834, 7.815, 9.767], [0.846, 8.879, 5.363], [3.322, 6.635, 15.119], [8.918, 4.305, 6.352], [1.81, 9.787, 12.758], [3.614, 0.302, 24.573], [10.233, 7.299, 23.11], [6.1, 2.05, 22.81], [9.481, 2.225, 20.394], [6.097, 5.549, 22.817], [1.451, 6.914, 17.262], [8.705, 0.916, 16.075], [9.88, 5.889, 18.713], [4.636, 0.39, 21.004], [2.11, 0.122, 20.745], [0.848, 9.048, 22.817], [9.234, 1.043, 18.719], [0.846, 5.55, 22.823], [8.876, 5.381, 20.332], [1.036, 2.094, 19.747], [2.32, 2.05, 24.202], [0.072, 0.449, 15.571], [8.862, 3.798, 24.578], [8.823, 2.055, 22.614], [9.693, 9.207, 16.311], [8.053, 3.584, 19.905], [3.576, 2.057, 22.618], [4.92, 7.396, 20.912], [10.233, 3.8, 23.107], [0.704, 0.042, 19.147], [4.6, 9.143, 18.818], [3.054, 1.921, 20.53], [8.19, 10.043, 17.529], [6.098, 9.049, 22.814], [9.866, 8.886, 18.911], [10.263, 3.988, 21.048], [3.574, 9.048, 22.621], [3.611, 3.799, 24.576], [8.82, 5.549, 22.621], [2.319, 5.548, 24.206], [3.398, 9.05, 20.492], [6.987, 9.736, 13.548], [8.742, 8.811, 20.563], [2.319, 9.048, 24.205], [0.988, 7.073, 19.288], [8.862, 0.302, 24.568], [8.86, 7.299, 24.58], [7.568, 9.048, 24.202], [10.1, 7.224, 20.98], [10.236, 0.3, 23.101], [6.421, 3.798, 24.628], [3.571, 5.549, 22.62], [7.57, 2.05, 24.198], [3.611, 7.299, 24.575], [4.986, 0.3, 23.103], [6.423, 0.301, 24.628], [1.171, 3.798, 24.634], [3.766, 5.705, 20.406], [7.568, 5.548, 24.205], [2.712, 8.772, 13.671], [3.189, 5.959, 17.107], [1.173, 0.3, 24.628], [1.17, 7.302, 24.637], [6.42, 7.3, 24.63], [9.871, 0.179, 20.99], [7.229, 9.667, 19.567], [3.86, 1.614, 18.746], [4.982, 3.799, 23.102], [8.822, 9.046, 22.619], [4.74, 6.265, 18.491], [2.392, 7.213, 20.783], [0.848, 2.051, 22.814], [4.983, 7.297, 23.104], [2.328, 5.384, 19.038], [6.118, 7.806, 18.928], [7.601, 7.059, 20.164], [4.228, 3.754, 20.834], [4.076, 0.022, 17.128], [1.936, 8.908, 18.986], [6.134, 1.427, 19.507], [1.071, 3.192, 17.311], [1.202, 0.653, 17.255], [7.182, 8.251, 17.362], [0.42, 2.433, 15.305], [6.349, 0.545, 17.058], [0.737, 7.076, 14.578], [9.924, 7.071, 16.31], [8.179, 5.311, 13.359], [5.676, 7.876, 13.267], [7.844, 3.375, 14.956], [9.782, 3.147, 13.527], [6.99, 1.381, 14.921], [3.078, 4.15, 16.432], [4.045, 4.277, 14.176]]}, "structure_after_r2SCAN": {"cell_angstrom": [10.5, 10.5, 30.0], "elements": "Si Si O O Si O O Si O Si Si Si O O O O Si Si O O O O Si O O O O O Si O Si O O O O O Si O Si O Si O O O O O O O O O Si O Si Si Si Si O Si O O O O O Si Si O O O O O O Si O Hf O Hf O O O O O O O O O Hf O Hf Hf O O O O O O Hf Hf O Hf Hf O O O O O O Hf Hf O Hf Hf Hf O O Hf O Hf O O Hf O Hf O O Hf Hf O Hf O O O O O O Hf O O O O Hf O Hf O O Pb O Pb Pb O O O O O Sm O Pb O Pb Sm O Pb", "tags": "01100001000110100010110101011010010101101011100000010111000111101101010122212111112121121221121211112112222111212221222222221211222111221122111111111111111111111", "positions_angstrom": [[4.136, 7.156, 6.562], [8.018, 0.109, 12.303], [7.554, 3.268, 11.456], [8.192, 3.64, 8.88], [0.783, 10.255, 6.214], [3.46, 0.611, 9.246], [5.888, 6.121, 8.78], [2.82, 6.343, 10.949], [10.328, 5.417, 8.159], [1.398, 2.364, 6.707], [1.23, 7.497, 6.133], [7.605, 5.021, 14.983], [8.986, 9.692, 11.404], [1.045, 3.868, 6.283], [2.664, 2.648, 10.485], [9.166, 0.664, 9.079], [3.33, 0.616, 7.638], [4.938, 7.411, 9.177], [6.0, 5.195, 15.33], [4.761, 0.127, 7.099], [5.825, 2.308, 13.264], [6.92, 7.09, 11.528], [5.347, 4.935, 7.758], [2.953, 0.148, 11.798], [4.253, 4.158, 8.668], [8.643, 5.782, 15.92], [7.31, 9.97, 7.315], [1.514, 6.357, 9.984], [9.959, 8.418, 11.304], [4.71, 5.647, 6.443], [8.646, 3.78, 10.405], [0.608, 2.029, 8.088], [0.932, 1.259, 5.578], [0.974, 0.713, 10.292], [3.703, 7.352, 8.121], [3.61, 4.924, 11.0], [5.804, 9.42, 7.383], [5.195, 2.75, 10.686], [8.218, 6.284, 12.037], [8.168, 1.87, 6.933], [10.409, 1.602, 9.486], [9.794, 10.191, 6.81], [8.75, 1.301, 13.104], [6.857, 0.76, 11.319], [2.489, 6.521, 12.497], [0.265, 6.257, 5.69], [1.03, 7.616, 7.762], [5.348, 8.243, 6.315], [2.071, 10.156, 7.232], [5.714, 8.797, 8.887], [7.937, 3.423, 7.307], [9.988, 2.845, 10.447], [8.584, 0.428, 7.557], [2.544, 1.026, 10.496], [3.946, 3.605, 10.161], [2.429, 7.159, 14.004], [6.418, 3.913, 7.13], [10.377, 4.962, 6.596], [2.784, 7.264, 5.705], [4.079, 7.389, 10.576], [0.982, 8.838, 11.671], [9.456, 7.302, 12.35], [1.016, 0.244, 13.58], [0.256, 6.779, 8.927], [6.322, 2.246, 11.735], [8.902, 5.292, 10.894], [2.973, 2.084, 7.009], [9.833, 7.784, 9.781], [0.846, 8.879, 5.363], [3.773, 6.634, 14.808], [8.918, 4.305, 6.352], [1.878, 9.751, 12.682], [4.548, 0.215, 24.34], [11.168, 7.212, 22.877], [7.034, 1.963, 22.577], [10.352, 2.149, 20.171], [7.032, 5.462, 22.584], [2.366, 6.893, 17.047], [9.243, 0.932, 15.826], [10.803, 5.812, 18.5], [5.53, 0.296, 20.78], [2.985, 0.044, 20.542], [1.783, 8.961, 22.584], [10.12, 0.967, 18.457], [1.781, 5.464, 22.59], [9.806, 5.309, 20.147], [1.9, 2.029, 19.536], [3.255, 1.964, 23.969], [0.68, 0.602, 15.494], [9.797, 3.712, 24.345], [9.758, 1.968, 22.381], [10.47, 9.338, 16.241], [8.97, 3.537, 19.682], [4.51, 1.97, 22.385], [5.861, 7.306, 20.682], [11.168, 3.713, 22.874], [1.6, -0.011, 18.898], [5.536, 9.047, 18.628], [3.873, 1.86, 20.337], [8.904, 10.095, 17.362], [7.033, 8.962, 22.582], [10.879, 8.731, 18.738], [11.182, 3.895, 20.819], [4.509, 8.961, 22.388], [4.546, 3.712, 24.343], [9.755, 5.462, 22.388], [3.254, 5.462, 23.974], [4.327, 9.008, 20.277], [7.186, 9.813, 13.473], [9.685, 8.72, 20.34], [3.254, 8.961, 23.972], [1.938, 7.063, 19.013], [9.797, 0.215, 24.335], [9.795, 7.213, 24.347], [8.503, 8.961, 23.97], [11.033, 7.118, 20.768], [11.171, 0.213, 22.868], [7.356, 3.711, 24.395], [4.505, 5.462, 22.387], [8.505, 1.964, 23.965], [4.545, 7.212, 24.342], [5.921, 0.213, 22.87], [7.358, 0.215, 24.395], [2.105, 3.711, 24.401], [4.682, 5.626, 20.124], [8.503, 5.461, 23.972], [2.714, 8.771, 13.685], [4.078, 5.881, 16.799], [2.108, 0.214, 24.395], [2.105, 7.215, 24.404], [7.355, 7.213, 24.397], [10.772, 0.1, 20.738], [8.15, 9.591, 19.406], [4.646, 1.498, 18.554], [5.917, 3.712, 22.87], [9.757, 8.959, 22.387], [5.641, 6.197, 18.257], [3.329, 7.168, 20.499], [1.783, 1.964, 22.582], [5.918, 7.21, 22.871], [3.25, 5.299, 18.764], [7.016, 7.699, 18.758], [8.534, 6.966, 19.95], [5.118, 3.666, 20.573], [4.641, -0.16, 17.024], [2.935, 8.937, 18.679], [6.916, 1.399, 19.284], [1.678, 3.372, 17.208], [2.05, 0.714, 17.031], [8.17, 8.175, 17.223], [0.818, 2.616, 15.225], [7.006, 0.451, 17.056], [1.029, 6.802, 14.628], [10.326, 7.078, 16.458], [7.851, 5.48, 13.39], [5.637, 8.242, 12.853], [8.042, 3.446, 14.931], [9.95, 3.291, 13.587], [7.274, 1.369, 14.92], [3.598, 4.09, 16.181], [4.39, 4.266, 13.998]]}, "notes_on_the_results": {"known_limit": "Where our DFT code holds a lanthanide's 4f shell in the core, it uses pslibrary's PAW files with an added f projector. That projector was set by agreement with VASP, so a repeat in VASP isn't wholly independent. "}, "run_times": ["melt and quench of 2 cells with the learned potential PET-MAD, 64 runs (161 atoms): 2,015 to 6,331 s each on 4 vCPUs (AMD EPYC, Intel Xeon).", "r²SCAN relaxation in our DFT code, 127 runs (161 atoms): 126 to 974 s each on 16 vCPUs (AMD EPYC, Intel Xeon).", "HSE06 single point in our DFT code, 4 runs (161 atoms): 677 to 1,255 s each on 16 vCPUs (AMD EPYC, Intel Xeon)."]}